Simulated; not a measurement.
{"formula": "Fe5Pt6Al", "space_group": "Cmmm", "property": "magnetic moments under pressure", "method": {"name": "r²SCAN, from cells of slightly less and more volume with the shape and atoms relaxed, at 0 K", "program": "dft", "known_error": "In our tests of r²SCAN on three strongly magnetic metals, the net moment's fall with pressure was within 12% of the measured one in two of them, but three times too small in YFe₂, and in 29 crystals whose d ln m/d ln V was 1 or more, another meta-GGA found no magnetic order in half, and typically differed by a factor of two in the rest."}, "notes": ["The values leave out spin–orbit coupling.", "The remaining notes are on the crystal's structure and ground state.", "r²SCAN puts the magnetic metals Cr, Fe and Co too low in energy beside many of their compounds, so one that has been made can seem unstable, most of all where that element is among its competing phases.", "r²SCAN can give a metal moments that are too large, or that the real one lacks, and can choose the wrong order."], "caution": "Some of these results are doubtful; see the notes after them.", "values": {"log_moment_slope_with_log_volume": 0.44, "hydrostatic_bulk_modulus_GPa": 213}, "structure": {"cell": {"a": 3.899, "b": 11.724, "c": 7.337}, "sites": [["Fe", "2a", 0, 0, 0], ["Fe", "4i", 0, 0.3369, 0], ["Fe", "4j", 0, 0.3238, 0.5], ["Pt", "4l", 0, 0.5, 0.264], ["Pt", "8n", 0, 0.1667, 0.246], ["Al", "2d", 0, 0, 0.5]], "relaxed_in": "r²SCAN", "starting_structure": "a calculated one from the Alexandria database"}, "ground_state": {"method": "r²SCAN", "program": "dft", "energy_above_hull_meV_per_atom": 6, "magnetic_order": "ferromagnetic"}, "notes_on_the_results": {"notes": ["With 2% less and more volume (steps of 0.02 in ln V), and the shape and atoms relaxed, in the same magnetic order, the pressure changes by +4.45 and −4.05 GPa, which is a bulk modulus of 213 GPa. Each 1% of volume changes a by 0.34%, b by 0.34% and c by 0.31%.", "The integral of the spin density's size, which is 1.62 μB per atom, changes by −0.91% when squeezed and by +0.84% when stretched, so d ln m/d ln V is 0.44. The net moment changes by −0.157 and +0.140 μB per formula unit.", "Its elastic constants didn't settle whether the structure is mechanically stable, and these results are for it with its symmetry kept."]}, "run_times": {"this_property": ["r²SCAN relaxation in a fixed cell, 8 runs (12 atoms, 540 k-points, spin-polarised): from 17 s (1 step) to 52 s (4 steps) on 16 vCPUs (AMD EPYC), summing to 4.1 min."]}}